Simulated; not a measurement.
{"material": "amorphous Ta₆₇Hf₂₃Zr₁₀ oxide", "family": "optical oxide films and glasses", "design": {"base": "Ta", "second": "Zr", "second_percent": 10, "third": "Hf", "third_percent": 23, "fourth": null, "fourth_percent": 0}, "nominal_atomic_percent": {"Hf": 6.9, "O": 70.01, "Ta": 20.09, "Zr": 3.0}, "method": "The learned potential PET-MAD-S 1.6 cooled 6 melts of about 100 atoms (starting temperature 4200 to 4400 K) at 93 to 97 K/ps, with its pressure corrected to DFT's, to 45% of their starting temperature, and then to 300 K in a few ps. r²SCAN+rVV10 then relaxed each glass's atoms and volume at 0 K. Springs kept the hot anions from pairing. So fast a quench leaves more disorder than a real glass has, and the composition may really crystallise or unmix. VASP then calculated the cells in r²SCAN+rVV10 at one k-point, without spin. A cell counts as relaxed if no force is over 0.15 eV/Å. A learned potential proposes how the ions follow a strain or a field, and directions in which it slides are pinned. That can leave one cell's modulus a fifth too high. The moduli are Voigt's averages, an upper bound. Neighbours are counted within 1.32 times the cation's usual distance to its three nearest anions, and their means are over the cations. The mean bond length averages each kind of bond's median. The formation energy is from the elements' crystals and molecules, whose runs had their own cutoff and k-meshes, with no correction. The electrons' responses are plain r²SCAN's. The spectrum is of independent electrons on a finer mesh, with the empty bands raised by HSE06's shift. Tauc's line is fitted where α is 30,000 to 200,000 per cm, and no gap is given where it ends well below the cells' lowest transitions. The index is at 633 nm, from ε∞ in a finite field, with that spectrum's dispersion.", "check_against_measurements": {"summary": "Against measurements on dense films and bulk glasses of oxides and oxynitrides, this method's mean error, and its root-mean-square error in a change, were: density 1% low and 5% (45 cases); Young's modulus 18% low and 21% (29 cases); index 1% high and 3% (34 cases); dielectric constant κ 3% low and 37% (76 cases); Tauc gap 13% low and 23% (31 cases, and 1 with no value). Over amorphous materials of all sorts, they were 1% high and 2% for 50 bond lengths, and 1% high and 13% for 53 coordination numbers. No formation energy or thermal conductivity was compared.", "properties": {"density": {"bar": "met", "least_change_taken_as_resolved": "12%"}, "Young's modulus": {"bar": "missed, with an error in a change of 21% (23% among films), against a bar of 11% and 64% for predicting no change", "least_change_taken_as_resolved": "26%"}, "refractive index": {"bar": "missed, with an error in a change of 4.1% among films, against a bar of 3.5% and 19% for predicting no change", "least_change_taken_as_resolved": "7%"}, "dielectric constant κ": {"bar": "missed, with an error in a change of 37% (45% among films), against a bar of 15% and 90% for predicting no change", "least_change_taken_as_resolved": "57%"}, "Tauc gap": {"bar": "missed, with an error in a change of 23%, against a bar of 9% and 39% for predicting no change", "least_change_taken_as_resolved": "26%"}, "mean bond length": {"bar": "missed, with an error in a change of 2.7% among films, against a bar of 2% and 22% for predicting no change", "least_change_taken_as_resolved": "4%"}, "mean coordination number": {"bar": "missed, with an error in a change of 13% (15% among films), against a bar of 10% and 69% for predicting no change", "least_change_taken_as_resolved": "17%"}}}, "density_g_per_cm3": {"mean": 7.921, "standard_error": 0.09, "cells": 6}, "youngs_modulus_gpa": {"mean": 104.483, "standard_error": 6.269, "cells": 6}, "refractive_index": {"mean": 2.121, "standard_error": 0.024, "cells": 4}, "static_dielectric_constant": {"mean": 18.06, "standard_error": 0.932, "cells": 4}, "tauc_gap_ev": {"mean": 4.702, "standard_error": 0.053, "cells": 4}, "mean_coordination": {"mean": 5.933, "standard_error": 0.031, "cells": 6}, "mean_bond_length_angstrom": {"mean": 2.023, "standard_error": 0.006, "cells": 6}, "formation_energy_ev_per_atom": {"mean": -3.225, "standard_error": 0.003, "cells": 6}, "reuss_lower_bound_on_youngs_modulus_gpa": 90.214, "neighbours": {"Hf": {"O": {"number": 6.429, "median_distance_angstrom": 2.107}}, "O": {"Hf": {"number": 0.643, "median_distance_angstrom": 2.107}, "Ta": {"number": 1.636, "median_distance_angstrom": 1.974}, "Zr": {"number": 0.264, "median_distance_angstrom": 2.118}}, "Ta": {"O": {"number": 5.725, "median_distance_angstrom": 1.974}}, "Zr": {"O": {"number": 6.167, "median_distance_angstrom": 2.118}}}, "spectrum": {"note": "Near and below the gap it includes the defect states that so fast a quench leaves.", "photon_energy_ev": [3.7, 4.2, 4.7, 5.2, 5.7, 6.2, 6.7, 7.2, 7.7], "epsilon_2": [0.0, 0.0, 0.032, 0.505, 1.855, 3.747, 5.111, 5.538, 5.324]}, "notes_on_the_results": {"remarks": ["HSE06's highest filled and lowest empty levels at Γ, which may be a defect's, lie 4.47, 4.43, 4.56, 4.77 eV apart in the cells. It puts the six levels on each side of the gap 1.06 eV further apart, on average, than r²SCAN does.", "Tauc's line is fitted to the cells' mean r²SCAN spectrum of independent electrons, raised by that much, where α is 30,000 to 200,000 cm⁻¹. α first reaches 10,000 cm⁻¹ at 4.90 eV and 100,000 cm⁻¹ at 5.40 eV.", "The cells' own indices are 2.174, 2.145, 2.099, 2.063, and those cells' mean density is 7.931 g/cm³."]}, "run_times": ["melt and quench on the learned potential PET-MAD-S 1.6 (with VASP's single points, to correct its pressure), 6 runs (100 atoms): 5,011 to 5,601 s each on 4 vCPUs (AMD EPYC, Intel Xeon).", "r²SCAN+rVV10 relaxation in VASP, 6 runs (100 atoms): 462 to 1,705 s each on 16 vCPUs (AMD EPYC, Intel Xeon).", "r²SCAN response to a field in VASP, 4 runs (100 atoms): 1,477 to 3,371 s each on 16 vCPUs (AMD EPYC, Intel Xeon).", "r²SCAN+rVV10 force constants in VASP, 4 runs (100 atoms): 641 to 1,548 s each on 16 vCPUs (AMD EPYC, Intel Xeon).", "r²SCAN+rVV10 elastic constants in VASP, 6 runs (100 atoms): 552 to 1,549 s each on 16 vCPUs (AMD EPYC, Intel Xeon).", "HSE06 levels in VASP, 4 runs (100 atoms): 129 to 408 s each on 16 vCPUs (AMD EPYC).", "r²SCAN optical spectrum in VASP, 4 runs (100 atoms): 709 to 1,278 s each on 16 vCPUs (AMD EPYC, Intel Xeon)."]}